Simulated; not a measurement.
{"formula": "K2ZnCr2O8·2H2O", "space_group": "C2/c", "property": "refractive index and optical absorption", "method": {"name": "r²SCAN by independent particles, moved to HSE06's gap, without excitons, local fields, phonons or spin–orbit coupling", "program": "dft", "known_error": "In our tests on 54 crystals with direct gaps over 1.2 eV, it missed the refractive index measured below the gap by 3% on average, while Abbe numbers were about a quarter too high, and absorption near the edge was often only half the measured."}, "notes": ["The chromate ion also absorbs light below this gap, by an excitation within the ion, so the gap is no edge of absorption. The onsets and the Abbe number are then too high, and the index too low.", "The onsets share the error of HSE06's gap. We have no test on chromates, and in our tests on 35 oxides of other early transition metals with wide gaps, HSE06 lay 1.0 eV above the measured edge of absorption on average.", "The remaining notes are on the crystal's structure and ground state.", "In a chromate or an alkali metal's vanadate, the gap in r²SCAN can be too wide, as four were by 15 to 23% in our tests."], "values": {"refractive_index_at_long_wavelengths": 1.88, "electronic_permittivity": 3.55, "refractive_index_at_589_nm": 1.95, "refractive_index_at_589_nm_by_polarisation": {"at 44° from c": 1.89, "along b": 1.97, "at 17° from a": 1.98}, "birefringence_at_long_wavelengths": 0.072, "birefringence_at_589_nm": 0.082, "abbe_number": 19, "onset_of_direct_absorption_at_1_per_μm_eV": 4.29, "onset_above_band_gap_eV": 0.13, "onset_of_direct_absorption_at_10_per_μm_eV": 4.35, "direct_absorption_at_589_nm_per_μm": 0, "efficiency_of_an_ideal_solar_cell_0.5_μm_thick_by_direct_absorption_percent": 0.0}, "structure": {"cell": {"a": 14.933, "b": 5.625, "c": 12.317, "beta": 116.87}, "sites": [["K", "8f", 0.1338, 0.1709, 0.0497], ["Zn", "4e", 0, 0.1486, 0.25], ["Cr", "8f", 0.1117, 0.3484, 0.7118], ["O", "8f", 0.0373, 0.4187, 0.1589], ["O", "8f", 0.0457, 0.0982, 0.6626], ["O", "8f", 0.1465, 0.1709, 0.3946], ["O", "8f", 0.1646, 0.3552, 0.86], ["O", "8f", 0.1973, 0.3623, 0.6645], ["H", "8f", 0.1545, 0.3432, 0.4065], ["H", "8f", 0.1979, 0.1312, 0.3685]], "relaxed_in": "r²SCAN", "starting_structure": "a calculated one from the Materials Project"}, "ground_state": {"method": "r²SCAN", "program": "dft", "energy_above_hull_meV_per_atom": 0, "magnetic_order": "none"}, "notes_on_the_results": {"notes": ["Every transition is moved up by 1.20 eV, which makes the least direct gap 4.24 eV, as in HSE06. The band gap in HSE06 is 4.16 eV, and without phonons nothing is absorbed between the two.", "The transition across r²SCAN's least direct gap, at Γ, is forbidden or nearly so: its Kane energy 2|p|²/m is under 0.01 eV. The first transition at that point whose mean Kane energy is 1 eV or more lies 0.46 eV higher.", "The polarisations' onsets lie close together: their spread, from where one reaches 1 per μm to where all do, is 0.04 eV.", "Up to 11 eV, the mean ε₂, smoothed by 0.1 eV, has peaks of 4.7 at 4.6 eV, 3.6 at 6.8 eV, 5.2 at 8.1 eV and 2.6 at 9.6 eV."]}, "run_times": {"this_property": ["HSE06 single point with band energies (38 atoms, 24 k-points, bands at 4 k-points): 61 s on 16 vCPUs (AMD EPYC).", "r²SCAN single point with independent-particle optics, 2 runs (38 atoms, 50 k-points): 23 s (1 k-point for the optics, 77 empty bands) and 8.1 min (124 empty bands, k·p interpolation between the k-points) on 16 vCPUs (AMD EPYC).", "Together these used 2.5 vCPU-hours."]}}